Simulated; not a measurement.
{"formula": "Ag3TeS3", "space_group": "P2_1/m", "property": "electric field gradients and quadrupole couplings", "method": {"name": "r²SCAN", "program": "dft", "known_error": "In our tests on 74 crystals, 83 quadrupole couplings of various elements lay typically 10% from the measured ones, and within 25% four times in five, though small ones can be far off."}, "notes": ["The gradients are for atoms at rest. Vzz is the tensor's principal value of largest size. A coupling is the size of eQVzz/h, for the isotope's tabulated quadrupole moment Q (Stone, IAEA, INDC(NDS)-0833, 2021). A site's number counts its element's sites in the structure's order.", "Spin–orbit coupling is left out, which can move the gradients at and beside Te. In our tests it moved some heavy elements' by next to nothing, and Bi's in Bi₂Se₃ by over half."], "caution": "Some of these results are doubtful; see the notes after them.", "values": {"sites": {"Ag1": {"Vzz_1e21_V_per_m2": 11.9, "asymmetry": 0.31}, "Ag2": {"Vzz_1e21_V_per_m2": 11.0, "asymmetry": 0.04}, "Ag3": {"Vzz_1e21_V_per_m2": 8.3, "asymmetry": 0.41}, "Te": {"Vzz_1e21_V_per_m2": -95.1, "asymmetry": 0.22}, "S1": {"Vzz_1e21_V_per_m2": 11.0, "asymmetry": 0.26, "Vzz_axis": "towards a neighbouring Te", "isotope": "33S", "quadrupole_coupling_size_MHz": 18.5, "highest_NQR_line_MHz": 9.38}, "S2": {"Vzz_1e21_V_per_m2": 15.9, "asymmetry": 0.39, "Vzz_axis": "towards a neighbouring Te", "isotope": "33S", "quadrupole_coupling_size_MHz": 26.7, "highest_NQR_line_MHz": 13.7}, "S3": {"Vzz_1e21_V_per_m2": -4.49, "asymmetry": 0.61, "Vzz_axis": "towards a neighbouring Ag", "isotope": "33S", "quadrupole_coupling_size_MHz": 7.53, "highest_NQR_line_MHz": 3.99}}}, "structure": {"cell": {"a": 8.118, "b": 4.85, "c": 8.375, "beta": 97.95}, "sites": [["Ag", "2e", 0.0534, 0.25, 0.1748], ["Ag", "2e", 0.1488, 0.25, 0.6069], ["Ag", "2e", 0.6688, 0.25, 0.1023], ["Te", "2e", 0.6152, 0.25, 0.6361], ["S", "2e", 0.3988, 0.25, 0.8183], ["S", "2e", 0.8446, 0.25, 0.8654], ["S", "2e", 0.8841, 0.25, 0.4142]], "relaxed_in": "r²SCAN", "starting_structure": "a calculated one from the Alexandria database"}, "ground_state": {"method": "r²SCAN", "program": "dft", "energy_above_hull_meV_per_atom": 87, "magnetic_order": "none"}, "notes_on_the_results": {"notes": ["By Löwdin's projections, S1's p orbital along the axis of Vzz holds 1.33 electrons, and the two across it 1.69 each on average; S2's p orbital along the axis of Vzz holds 1.28 electrons, and the two across it 1.74 each on average; S3's p orbital along the axis of Vzz holds 1.68 electrons, and the two across it 1.56 each on average. These counts move charge from anions to cations, so they compare only between sites with like neighbours, and to about 0.03 electron. In our tests such counts followed large changes of a gradient, but not always those of about 10%.", "At Ag1, Ag2, Ag3 and Te, a coarser mesh of k-points may change the gradient by up to a quarter, or by 0.04 × 10²¹ V/m² where it is small."]}, "run_times": {"this_property": ["r²SCAN single point with electric field gradients, 2 runs (14 atoms): 14 s (280 k-points) and 22 s (576 k-points) on 16 vCPUs (AMD EPYC).", "r²SCAN single point (14 atoms, 280 k-points): 23 s on 16 vCPUs (AMD EPYC).", "Together these used 16 vCPU-minutes."]}}